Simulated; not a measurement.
{"formula": "C10H19Cl2N5O2", "space_group": "P-1", "property": "electric field gradients and quadrupole couplings", "method": {"name": "r²SCAN+rVV10", "program": "dft", "known_error": "In our tests on 74 crystals, 83 quadrupole couplings of various elements lay typically 10% from the measured ones, and within 25% four times in five, though small ones can be far off."}, "notes": ["The gradients are for atoms at rest. Vzz is the tensor's principal value of largest size. A coupling is the size of eQVzz/h, for the isotope's tabulated quadrupole moment Q (Stone, IAEA, INDC(NDS)-0833, 2021). A site's number counts its element's sites in the structure's order.", "Our tests had no ²H, and no ¹⁴N in a molecule. Where water or a CH₃, NH₃ or NH₄ group turns, a measured coupling is an average, and can be far smaller.", "The remaining notes are on the crystal's structure and ground state.", "In a crystal of molecules, the gap in r²SCAN+rVV10 was typically 35 to 45% narrower than by G₀W₀ in our tests."], "caution": "Some of these results are doubtful; see the notes after them.", "values": {"sites": {"C1": {"Vzz_1e21_V_per_m2": 2.84, "asymmetry": 0.29}, "C2": {"Vzz_1e21_V_per_m2": 0.86, "asymmetry": 0.87}, "C3": {"Vzz_1e21_V_per_m2": 3.66, "asymmetry": 0.43}, "C4": {"Vzz_1e21_V_per_m2": 3.37, "asymmetry": 0.31}, "C5": {"Vzz_1e21_V_per_m2": 2.86, "asymmetry": 0.33}, "C6": {"Vzz_1e21_V_per_m2": 1.01, "asymmetry": 0.66}, "C7": {"Vzz_1e21_V_per_m2": 3.37, "asymmetry": 0.35}, "C8": {"Vzz_1e21_V_per_m2": -2.37, "asymmetry": 0.37}, "C9": {"Vzz_1e21_V_per_m2": -2.54, "asymmetry": 0.24}, "C10": {"Vzz_1e21_V_per_m2": -2.65, "asymmetry": 0.42}, "H1": {"Vzz_1e21_V_per_m2": 2.7, "asymmetry": 0.06, "isotope": "2H", "quadrupole_coupling_size_MHz": 0.187, "highest_NQR_line_MHz": 0.143}, "H2": {"Vzz_1e21_V_per_m2": 2.66, "asymmetry": 0.05, "isotope": "2H", "quadrupole_coupling_size_MHz": 0.184, "highest_NQR_line_MHz": 0.14}, "H3": {"Vzz_1e21_V_per_m2": 2.65, "asymmetry": 0.06, "isotope": "2H", "quadrupole_coupling_size_MHz": 0.183, "highest_NQR_line_MHz": 0.14}, "H4": {"Vzz_1e21_V_per_m2": 2.67, "asymmetry": 0.03, "isotope": "2H", "quadrupole_coupling_size_MHz": 0.184, "highest_NQR_line_MHz": 0.14}, "H5": {"Vzz_1e21_V_per_m2": 2.65, "asymmetry": 0.05, "isotope": "2H", "quadrupole_coupling_size_MHz": 0.183, "highest_NQR_line_MHz": 0.14}, "H6": {"Vzz_1e21_V_per_m2": 2.72, "asymmetry": 0.08, "isotope": "2H", "quadrupole_coupling_size_MHz": 0.188, "highest_NQR_line_MHz": 0.145}, "H7": {"Vzz_1e21_V_per_m2": 2.95, "asymmetry": 0.23, "isotope": "2H", "quadrupole_coupling_size_MHz": 0.204, "highest_NQR_line_MHz": 0.165}, "H8": {"Vzz_1e21_V_per_m2": 3.2, "asymmetry": 0.21, "isotope": "2H", "quadrupole_coupling_size_MHz": 0.221, "highest_NQR_line_MHz": 0.177}, "H9": {"Vzz_1e21_V_per_m2": 2.41, "asymmetry": 0.15, "isotope": "2H", "quadrupole_coupling_size_MHz": 0.166, "highest_NQR_line_MHz": 0.131}, "H10": {"Vzz_1e21_V_per_m2": 2.51, "asymmetry": 0.1, "isotope": "2H", "quadrupole_coupling_size_MHz": 0.173, "highest_NQR_line_MHz": 0.134}, "H11": {"Vzz_1e21_V_per_m2": 2.66, "asymmetry": 0.15, "isotope": "2H", "quadrupole_coupling_size_MHz": 0.184, "highest_NQR_line_MHz": 0.145}, "H12": {"Vzz_1e21_V_per_m2": 2.64, "asymmetry": 0.01, "isotope": "2H", "quadrupole_coupling_size_MHz": 0.183, "highest_NQR_line_MHz": 0.138}, "H13": {"Vzz_1e21_V_per_m2": 2.63, "asymmetry": 0.1, "isotope": "2H", "quadrupole_coupling_size_MHz": 0.182, "highest_NQR_line_MHz": 0.141}, "H14": {"Vzz_1e21_V_per_m2": 2.71, "asymmetry": 0.05, "isotope": "2H", "quadrupole_coupling_size_MHz": 0.187, "highest_NQR_line_MHz": 0.143}, "H15": {"Vzz_1e21_V_per_m2": 2.61, "asymmetry": 0.04, "isotope": "2H", "quadrupole_coupling_size_MHz": 0.18, "highest_NQR_line_MHz": 0.137}, "H16": {"Vzz_1e21_V_per_m2": 2.59, "asymmetry": 0.03, "isotope": "2H", "quadrupole_coupling_size_MHz": 0.179, "highest_NQR_line_MHz": 0.136}, "H17": {"Vzz_1e21_V_per_m2": 2.66, "asymmetry": 0.07, "isotope": "2H", "quadrupole_coupling_size_MHz": 0.184, "highest_NQR_line_MHz": 0.141}, "H18": {"Vzz_1e21_V_per_m2": 2.72, "asymmetry": 0.05, "isotope": "2H", "quadrupole_coupling_size_MHz": 0.188, "highest_NQR_line_MHz": 0.143}, "H19": {"Vzz_1e21_V_per_m2": 2.5, "asymmetry": 0.09, "isotope": "2H", "quadrupole_coupling_size_MHz": 0.173, "highest_NQR_line_MHz": 0.133}, "O1": {"Vzz_1e21_V_per_m2": -14.5, "asymmetry": 0.33, "isotope": "17O", "quadrupole_coupling_size_MHz": 8.97, "highest_NQR_line_MHz": 2.64}, "O2": {"Vzz_1e21_V_per_m2": -14.3, "asymmetry": 0.45, "isotope": "17O", "quadrupole_coupling_size_MHz": 8.84, "highest_NQR_line_MHz": 2.56}, "N1": {"Vzz_1e21_V_per_m2": -7.32, "asymmetry": 0.36, "isotope": "14N", "quadrupole_coupling_size_MHz": 3.62, "highest_NQR_line_MHz": 3.04}, "N2": {"Vzz_1e21_V_per_m2": -7.52, "asymmetry": 0.3, "isotope": "14N", "quadrupole_coupling_size_MHz": 3.72, "highest_NQR_line_MHz": 3.07}, "N3": {"Vzz_1e21_V_per_m2": 2.57, "asymmetry": 0.01, "isotope": "14N", "quadrupole_coupling_size_MHz": 1.27, "highest_NQR_line_MHz": 0.954}, "N4": {"Vzz_1e21_V_per_m2": 3.21, "asymmetry": 0.91, "isotope": "14N", "quadrupole_coupling_size_MHz": 1.59, "highest_NQR_line_MHz": 1.55}, "N5": {"Vzz_1e21_V_per_m2": 2.91, "asymmetry": 0.96, "isotope": "14N", "quadrupole_coupling_size_MHz": 1.44, "highest_NQR_line_MHz": 1.42}, "Cl1": {"Vzz_1e21_V_per_m2": 1.04, "asymmetry": 0.65, "Vzz_axis": "at 26° to the line to its nearest atom, an H", "isotope": "35Cl", "quadrupole_coupling_size_MHz": 2.05, "highest_NQR_line_MHz": 1.09}, "Cl2": {"Vzz_1e21_V_per_m2": -2.03, "asymmetry": 0.64, "Vzz_axis": "at 83° to the line to its nearest atom, an H", "isotope": "35Cl", "quadrupole_coupling_size_MHz": 4.01, "highest_NQR_line_MHz": 2.14}}}, "structure": {"cell": {"a": 7.191, "b": 8.35, "c": 12.768, "alpha": 81.34, "beta": 79.51, "gamma": 66.31}, "sites": [["C", "2i", 0.1921, 0.1597, 0.2277], ["C", "2i", 0.1998, 0.337, 0.2339], ["C", "2i", 0.219, 0.4283, 0.1235], ["C", "2i", 0.2092, 0.8973, 0.3446], ["C", "2i", 0.2397, 0.6828, 0.0122], ["C", "2i", 0.2609, 0.852, 0.025], ["C", "2i", 0.2519, 0.8035, 0.4541], ["C", "2i", 0.2738, 0.9565, 0.9213], ["C", "2i", 0.2809, 0.1894, 0.8138], ["C", "2i", 0.2834, 0.9229, 0.8184], ["H", "2i", 0.0493, 0.1776, 0.2], ["H", "2i", 0.0609, 0.4199, 0.2818], ["H", "2i", 0.1053, 0.7085, 0.9734], ["H", "2i", 0.095, 0.6429, 0.453], ["H", "2i", 0.1315, 0.9304, 0.08], ["H", "2i", 0.1433, 0.878, 0.5178], ["H", "2i", 0.2312, 0.1106, 0.3935], ["H", "2i", 0.2185, 0.6439, 0.1829], ["H", "2i", 0.2591, 0.1947, 0.9783], ["H", "2i", 0.2853, 0.317, 0.7842], ["H", "2i", 0.2834, 0.0949, 0.6727], ["H", "2i", 0.2707, 0.5696, 0.538], ["H", "2i", 0.29, 0.8083, 0.7855], ["H", "2i", 0.3181, 0.0852, 0.1697], ["H", "2i", 0.3297, 0.3237, 0.2729], ["H", "2i", 0.3502, 0.5535, 0.4055], ["H", "2i", 0.3716, 0.6001, 0.9604], ["H", "2i", 0.3973, 0.8205, 0.0632], ["H", "2i", 0.4052, 0.7862, 0.4673], ["O", "2i", 0.1827, 0.8261, 0.2738], ["O", "2i", 0.2325, 0.3599, 0.041], ["N", "2i", 0.2073, 0.0598, 0.3313], ["N", "2i", 0.2219, 0.5885, 0.1164], ["N", "2i", 0.2408, 0.6299, 0.4623], ["N", "2i", 0.2728, 0.1231, 0.9155], ["N", "2i", 0.2883, 0.0692, 0.7542], ["Cl", "2i", 0.2355, 0.2412, 0.5261], ["Cl", "2i", 0.3595, 0.5577, 0.6946]], "relaxed_in": "r²SCAN+rVV10", "starting_structure": "a measured one from the Crystallography Open Database"}, "ground_state": {"method": "r²SCAN+rVV10", "program": "dft", "energy_above_hull_meV_per_atom": 133, "magnetic_order": "none"}, "notes_on_the_results": {"notes": ["By Löwdin's projections, Cl1's p orbital along the axis of Vzz holds 1.87 electrons, and the two across it 1.91 each on average; Cl2's p orbital along the axis of Vzz holds 1.93 electrons, and the two across it 1.89 each on average. These counts move charge from anions to cations, so they compare only between sites with like neighbours, and to about 0.03 electron. In our tests an imbalance of under 0.2 electron followed the gradient poorly.", "Where the asymmetry is near 1, Vzz's sign and axis say little."]}, "run_times": {"this_property": ["r²SCAN+rVV10 single point with electric field gradients (76 atoms, 60 k-points): 28 s on 16 vCPUs (AMD EPYC).", "r²SCAN+rVV10 single point (76 atoms, 60 k-points): 66 s on 16 vCPUs (Intel Xeon).", "Together these used 25 vCPU-minutes."]}}